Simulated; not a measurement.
{"formula": "CsBiGeS4", "space_group": "P2_1/c", "property": "the gap and the moments in a hybrid functional", "method": {"name": "a hybrid functional, starting from the crystal as relaxed in r²SCAN+rVV10", "program": "dft", "settings": {"hybrid": "r2SCANh"}, "run_in": "r²SCANh", "as_run": ["The DFT code calculated the crystal as relaxed in r²SCAN+rVV10, with no atom moved, in r²SCANh, which has 10% exact exchange at every range, with the rest of exchange and correlation from r²SCAN."], "in_general": "Bands and any moments are made self-consistent in the hybrid from the ground state's magnetic order, with atoms held and without spin–orbit coupling. The less a crystal screens, the more exact exchange it needs. In our tests against 125 nonmagnetic solids' measured gaps, HSE06 was mostly nearer where PBE0 gave under 5 eV, which averaged 0.5 too wide. PBE0 was nearer above. Beyond 6.5 eV both fell short. The DFT code gives the levels and the moments, and our own scripts find the band edges among them.", "caveats": ["Spin–orbit coupling, which is left out, may narrow this gap. In our tests on 266 insulators with bismuth, pooled over methods from PBE and r²SCAN to hybrids and G₀W₀, it took 0.45 eV off the gap in the median, and up to 1.7."]}, "notes": ["The DFT code calculated the crystal as relaxed in r²SCAN+rVV10, with no atom moved, in r²SCANh, which has 10% exact exchange at every range, with the rest of exchange and correlation from r²SCAN."], "structure": {"cell": {"a": 6.543, "b": 6.847, "c": 18.995, "beta": 111.41}, "sites": [["Cs", "4e", 0.2103, 0.2523, 0.4667], ["Bi", "4e", 0.3166, 0.7054, 0.2766], ["Ge", "4e", 0.1228, 0.2267, 0.6621], ["S", "4e", 0.1471, 0.1689, 0.7806], ["S", "4e", 0.2267, 0.7547, 0.4096], ["S", "4e", 0.3127, 0.5157, 0.1402], ["S", "4e", 0.3007, 0.008, 0.1496]], "relaxed_in": "r²SCAN+rVV10", "starting_structure": "a measured one from the Crystallography Open Database"}, "values": {"band_gap_by_r²SCANh_in_eV": 2.64}, "notes_on_the_results": {"notes": ["Band gap (r²SCANh): 2.64 eV, indirect, from a point near k = (0.21, 0.17, 0.25) to the zone-boundary point k = (0.5, 0, −1). The least direct gap is 2.80 eV, at the zone-boundary point k = (0.5, 0, −1). Spin–orbit coupling, which is left out, may narrow this gap. In our tests on 266 insulators with bismuth, pooled over methods from PBE and r²SCAN to hybrids and G₀W₀, it took 0.45 eV off the gap in the median, and up to 1.7. r²SCAN+rVV10's own gap is 2.11 eV, and its least direct gap is 2.24 eV. Here k is in the reciprocal axes of the conventional cell."]}, "run_times": {"this_calculation": ["r²SCANh single point with band energies (28 atoms, 12 k-points, bands at 7 k-points): 47 s on 32 vCPUs (AMD EPYC)."]}}